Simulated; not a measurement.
{"formula": "C16H6O8Zn2", "space_group": "C2/c", "property": "refractive index and optical absorption", "method": {"name": "r²SCAN+rVV10 by independent particles, moved to HSE06's gap, without excitons, local fields, phonons or spin–orbit coupling", "program": "dft", "known_error": "In our tests on 54 crystals with direct gaps over 1.2 eV, it missed the refractive index measured below the gap by 3% on average, while Abbe numbers were about a quarter too high, and absorption near the edge was often only half the measured."}, "notes": ["Local fields, which are strong in a molecule or a molecular ion, would lower the index most along its bonds, and can halve the birefringence, though they hardly changed a carbonate's.", "The onsets share the error of HSE06's gap. In our tests on 150 semiconductors to which it gave 1 to 4 eV, HSE06 missed the measured gap by 0.3 eV on average, and was up to about 1 eV too narrow in ionic ones.", "The remaining notes are on the crystal's structure and ground state.", "The gap in r²SCAN+rVV10 is typically 20 to 30% too narrow, by our tests."], "structure": {"cell": {"a": 12.025, "b": 14.711, "c": 8.673, "beta": 107.58}, "sites": [["Zn", "8f", 0.1385, 0.0391, 0.3961], ["H", "8f", 0.146, 0.2286, 0.9645], ["H", "8f", 0.1487, 0.3973, 0.9616], ["H", "8f", 0.1862, 0.3101, 0.3112], ["C", "4e", 0, 0.1987, 0.25], ["C", "4e", 0, 0.2994, 0.25], ["C", "4e", 0, 0.4909, 0.25], ["C", "4e", 0, 0.5912, 0.25], ["C", "4e", 0, 0.7818, 0.25], ["C", "4e", 0, 0.8829, 0.25], ["C", "8f", 0.083, 0.2662, 0.8699], ["C", "8f", 0.0842, 0.3603, 0.8682], ["C", "8f", 0.1037, 0.4412, 0.2747], ["C", "8f", 0.1045, 0.3469, 0.285], ["C", "8f", 0.2145, 0.4822, 0.2643], ["O", "8f", 0.0626, 0.0775, 0.8757], ["O", "8f", 0.0939, 0.16, 0.327], ["O", "8f", 0.1884, 0.0368, 0.6343], ["O", "8f", 0.2074, 0.4725, 0.6381]], "relaxed_in": "r²SCAN+rVV10", "starting_structure": "a measured one from the Crystallography Open Database"}, "values": {"refractive_index_at_long_wavelengths": 1.79, "electronic_permittivity": 3.22, "refractive_index_at_589_nm": 1.86, "refractive_index_at_589_nm_by_polarisation": {"at 19° from c": 1.59, "at 36° from a": 1.88, "along b": 2.07}, "birefringence_at_long_wavelengths": 0.393, "birefringence_at_589_nm": 0.481, "abbe_number": 15, "onset_of_direct_absorption_at_1_per_μm_eV": 4.01, "onset_above_band_gap_eV": 0.04, "onset_of_direct_absorption_at_10_per_μm_eV": 4.06, "direct_absorption_at_589_nm_per_μm": 0, "efficiency_of_an_ideal_solar_cell_0.5_μm_thick_by_direct_absorption_percent": 0.0}, "ground_state": {"method": "r²SCAN+rVV10", "program": "dft", "energy_above_hull_meV_per_atom": 199, "magnetic_order": "none"}, "notes_on_the_results": {"notes": ["Every transition is moved up by 0.74 eV, which makes the least direct gap 4.00 eV, as in HSE06. The band gap in HSE06 is 3.97 eV, and without phonons nothing is absorbed between the two.", "The transition across r²SCAN+rVV10's least direct gap, at Γ, is forbidden or nearly so: its Kane energy 2|p|²/m is under 0.01 eV. The first transition at that point whose mean Kane energy is 1 eV or more lies 0.13 eV higher. But absorption is strong just above that gap, so the transition across the least direct gap doesn't describe the edge.", "Some polarisation reaches 1 per μm at 4.00 eV, and at 4.20 eV all of them do, a spread of 0.20 eV. The first polarisation lies along b and the last at 32° from a, 90° apart.", "Up to 11 eV, the mean ε₂, smoothed by 0.1 eV, has peaks of 7.0 at 4.1 eV, 3.1 at 6.2 eV and 1.9 at 7.4 eV."]}, "run_times": {"this_property": ["HSE06 single point with band energies (64 atoms, 12 k-points, bands at 4 k-points): 37 s on 32 vCPUs (AMD EPYC).", "r²SCAN+rVV10 single point with independent-particle optics (64 atoms, 24 k-points, 12-point k-mesh for the optics, 310 bands, k·p interpolation between the k-points): 38 s on 16 vCPUs (AMD EPYC).", "r²SCAN+rVV10 single point with independent-particle optics (64 atoms, 24 k-points, 1 k-point for the optics, 93 empty bands): 33 s on 16 vCPUs (AMD EPYC).", "Together these used 39 vCPU-minutes."]}}